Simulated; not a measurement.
{"property": "core-level binding energies and their shifts (XPS)", "surface": "β-Si₃N₄(0001) with 6.0 NH₂ and 6.0 NH per nm²", "species": "What this step leaves on the surface.", "step": "Neutral ligand's displacement, on β-Si₃N₄(0001) with 6.0 NH₂ and 6.0 NH per nm²: a surface N displaces CO from Co(CO)₃(NO)", "equation": "Co(CO)₃(NO) → Co(CO)₂(NO)* + CO", "notation": "A star marks what is bound to the surface. CO is carbonyl and NO is nitrosyl.", "molecules": ["Co(CO)₃(NO), tricarbonyl(nitrosyl)cobalt", "CO, carbon monoxide"], "structure_from": "r²SCAN+rVV10 in our DFT code relaxed it, after a search with a learned potential. In that functional the step's energy is +0.30 eV, where a negative one is downhill. That doesn't show that the step occurs, and the product may have lower forms.", "series": ["Core levels after a step on several surfaces: a surface X displaces CO from Co(CO)₃(NO), changing the surface", "Core levels after a step on β-Si₃N₄(0001) with 6.0 NH₂ and 6.0 NH per nm²: a surface N displaces CO from a precursor of Co, changing the rest of the precursor"], "slab": "The slab was cut from the bulk crystal, with five atomic planes. Its lowest layers are held at the bulk's places, and their cut bonds are capped with H. Its top was annealed with the learned potential PET-MAD-S 1.6, and r²SCAN+rVV10 then chose among several forms. Here its cell has 45 Si, 70 N, 45 H, Co, 2 C and 3 O in all, on 1.50 nm², which makes 0.67 of the added species per nm². The crystal's own narrow channels run straight through the slab, to its held back.", "definition": "A binding energy is the energy that takes one electron out of that atom's core shell, with the other electrons relaxed and the nuclei held, as in the main line of an X-ray photoelectron spectrum (XPS). It counts from the clean face's vacuum level, with the substrate's own lines held where they are on the clean face, as spectra are aligned in practice. A measured spectrum counts from the sample's Fermi level, and so lies several eV lower, so it's the distances between the lines here, the substrate's included, that compare with one. A shift is this line less the other, so that a positive one is a higher binding energy. Its initial-state part is the change in the depth of the shell's Kohn–Sham level without a hole, and its final-state part is the rest, which is negative where the hole is better screened. Satellites, multiplets and vibrations are left out.", "method": "Plane-wave PAW DFT in VASP 6.6.1, in r²SCAN, HSE06 and PBEsol, all on that one structure, with a cutoff of 450 eV, real-space projectors, Gaussian smearing of 0.05 eV, the Γ point, and the Coulomb kernel cut off across the vacuum. The PAW files are Si_GW, N_GW, H, Co, C and O. Each energy is the difference of two self-consistent total energies, with and without the hole (ΔSCF). The hole is spherical and has no spin, and the rest of the core is frozen. The runs have no spin. The electron leaves the slab. Our own classical correction turns the thin slab, with a hole in every cell, into a thick solid with one hole. It treats the hole as a charge in a layered dielectric (after Komsa and Pasquarello, Phys. Rev. Lett. 110, 095505, 2013), whose permittivity is the slab's own answer to a field in r²SCAN. With a hole the bands' fillings are held, with few or no empty bands, so VASP's warnings of too few bands and of their order are expected. The energy is minimised until a step gains under 3 meV, or for at most 16 steps (twice, if those still gain over 30), in PBEsol from the ground state's orbitals, and then in each other functional from the last one's. That aims at the state which grows out of the ground state, though where the hole pulls an empty level down, electrons can drift into it. Charges are Bader's, from critic2, and count the hole's own. They're only a rough guide to a shift, since a hole makes its atom's basin swell, and the border between two atoms of one element moves easily. So a species' gain of Bader electrons overstates what the hole draws from the slab, most of all where its atom is bonded to the surface. A bond here is a distance within about 0.4 Å of the sum of two covalent radii.", "scale": "The calculation gives only differences, so each functional is made to match one measured line of each element, which no shift depends on: Co 2p3/2 at 778.06 eV from the Fermi level in CoTe₂ (as given by Shelke et al., 2025), with HSE06 made to match r²SCAN on CoCp(CO)2 gas instead; O 1s at 539.9 eV in H2O gas (as given by Ozaki et al., 2016); N 1s at 405.52 eV in NH3 gas (as given by Jana and Herbert, 2023); C 1s at 290.84 eV in CH4 gas (as given by Wang and Chong, 2025); Si 2p3/2 at 107.1 eV in SiH4 gas (our estimate from the 107.3 eV that Ozaki et al., 2016 give for Si 2p, which we take for the doublet's centre). ", "known_errors": "Our lab check was on OH, water and small molecules on oxides, half of them on TiO₂. r²SCAN missed 14 measured shifts between two lines of one element in one sample by 0.30 eV on average, or 11% of their mean size (HSE06 by 0.31 eV and PBEsol by 0.29 eV), and by 1.1 at most, and had the right sign in 14 of the 14 of 0.2 eV or more. It missed 4 distances between lines of unlike elements by 0.34 eV on average, or 0.16% (HSE06 by 0.26 eV and PBEsol by 0.53 eV), and by 0.5 at most. That met our own marks. It had no case like this one, with such a species on this sort of substrate, so these values' errors may be larger. A transition metal's own line in a compound is less sure: r²SCAN missed 6 measured shifts of Ti, Cr, Fe and Co between gases by 0.45 eV on average, or 18% (HSE06 by 0.30 eV). The scale of Co is set in a metallic crystal, and carries over to other materials less well. On such scales r²SCAN's binding energies of gases were off from measurements by -0.1 to +0.1 eV for Sn, -1.2 to -0.3 eV for Ti, -1.1 to -0.3 eV for Cr, +0.3 to +0.4 eV for Fe and +0.2 to +0.9 eV for Co (at most 0.3%), and no other element was tested. A distance between such a line and another element's has that error too, and shifts between like compounds should be surer. On the molecules by which we chose the PAW files, r²SCAN's shifts differed on average from those of all-electron PySCF, whose whole core relaxes, by 0.04 eV for Co (5%; 2 molecules; 0.17 eV in the final-state part alone), 0.03 eV for O (2%; 8 molecules; 0.05 eV in the final-state part alone), 0.04 eV for N (1%; 8 molecules; 0.02 eV in the final-state part alone), 0.05 eV for C (1%; 10 molecules; 0.03 eV in the final-state part alone) and 0.18 eV for Si (7%; 6 molecules; 0.11 eV in the final-state part alone). In tests on a few insulators and semiconductors, a line moved by 0.03 eV on average and 0.16 at most with the holes twice as far apart, at the same coverage (21 holes, in PBEsol); by 0.03 eV on average and 0.10 at most with a thicker slab (9 holes, in PBEsol); by 0.01 eV on average and 0.08 at most with a finer k-mesh (15 holes, in PBEsol); by 0.03 eV on average and 0.13 at most with a cutoff of 600 eV and exact projectors (9 holes, in r²SCAN). Between our thin slabs of one compound, the distance of the substrate's own lines from each other varies by up to about 0.4 eV (0.7 in SrTiO₃). No shift of a surface species from a free molecule was checked against measurements, and such a one also has the error of the face's vacuum level. The lines are for this coverage, and include the field of the species in the other cells. In three PBEsol tests outside metals, a quarter of the coverage moved a line by 0.14 to 0.37 eV, or 14 to 27% of the species' change to the vacuum level. A line also depends on its structure: bonds 0.02 Å shorter moved one molecule's Hf 4f by 0.22 eV.", "substrate": {"about": "Its own lines are of a hole on one atom near the clean slab's middle, which is only 4 Å under its outermost atoms, moved by their initial-state shifts to the mean of that element's atoms there.", "binding_energy_eV": {"Si 2p3/2": {"r²SCAN": 104.67, "HSE06": 104.68, "PBEsol": 104.55}, "N 1s": {"r²SCAN": 400.42, "HSE06": 400.44, "PBEsol": 400.55}}, "standard_deviation_of_those_atoms'_levels_in_r²SCAN_eV": {"Si": 0.05, "N": 0.1}, "electronic_permittivity_in_the_slab's_middle_in_r²SCAN": 4.1, "change_of_the_vacuum_level_from_the_clean_face's_in_r²SCAN_eV": 1.04}, "lines": [{"line": "Co 2p3/2", "atom": "Co1", "which_is": "Co in C2CoNO3, bonded to N and 2 C, and to N of the surface", "atoms_like_it_with_itself": 1, "bond_lengths_ang": {"N": [1.63], "C": [1.75, 1.76], "surface N": [2.06]}, "height_over_the_clean_face's_outermost_heavy_atom_ang": 1.9, "doubt": "Its energy was slow to settle, probably as electrons drifted into a level that the hole pulls down. So every functional's value may include some or all of that transfer, and a measured line may be split, or lie higher. ", "binding_energy_eV": {"r²SCAN": 784.62, "HSE06": 784.57, "PBEsol": 784.53}, "shifts": [{"from": "free Co(CO)3(NO)'s Co bonded to N and 3 C", "eV": {"r²SCAN": -3.14, "HSE06": -2.99, "PBEsol": -3.16}, "initial-state_part_in_r²SCAN_eV": -2.22, "final-state_part_in_r²SCAN_eV": -0.92}], "in_r²SCAN": {"bader_charge_without_and_with_the_hole_e": [0.71, 0.6], "species'_gain_of_bader_electrons_with_the_hole": 0.21, "correction_for_the_hole's_images_already_included_eV": 2.42}}, {"line": "O 1s", "atom": "O2", "which_is": "O in C2CoNO3, bonded to N", "atoms_like_it_with_itself": 1, "bond_lengths_ang": {"N": [1.17]}, "height_over_the_clean_face's_outermost_heavy_atom_ang": 2.4, "doubt": "Its energy was slow to settle, probably as electrons drifted into a level that the hole pulls down. So every functional's value may include some or all of that transfer, and a measured line may be split, or lie higher. ", "binding_energy_eV": {"r²SCAN": 537.03, "HSE06": 536.78, "PBEsol": 537.17}, "shifts": [{"from": "free Co(CO)3(NO)'s O bonded to N", "eV": {"r²SCAN": -3.22, "HSE06": -3.18, "PBEsol": -3.22}, "initial-state_part_in_r²SCAN_eV": -2.2, "final-state_part_in_r²SCAN_eV": -1.02}], "in_r²SCAN": {"bader_charge_without_and_with_the_hole_e": [-0.53, -0.42], "species'_gain_of_bader_electrons_with_the_hole": 0.22, "correction_for_the_hole's_images_already_included_eV": 2.4}}, {"line": "N 1s", "atom": "N3", "which_is": "N in C2CoNO3, bonded to O and Co", "atoms_like_it_with_itself": 1, "bond_lengths_ang": {"O": [1.17], "Co": [1.63]}, "height_over_the_clean_face's_outermost_heavy_atom_ang": 2.0, "rerun": "So r²SCAN and HSE06 were run again from r²SCAN's own ground state, which stops sooner, with less of that transfer, and those are the values here. Where a transfer is real, the first value may be the better one. PBEsol's correction for the images takes the new dipole too. At first r²SCAN gave 405.05 eV.", "doubt": "Its energy was slow to settle, probably as electrons drifted into a level that the hole pulls down. So every functional's value may include some or all of that transfer, and a measured line may be split, or lie higher. ", "binding_energy_eV": {"r²SCAN": 405.24, "HSE06": 405.42, "PBEsol": 405.31}, "shifts": [{"from": "the substrate's own line", "eV": {"r²SCAN": 4.82, "HSE06": 4.99, "PBEsol": 4.76}, "initial-state_part_in_r²SCAN_eV": 5.07, "final-state_part_in_r²SCAN_eV": -0.25}, {"from": "free Co(CO)3(NO)'s N bonded to O and Co", "eV": {"r²SCAN": -3.27, "HSE06": -3.25, "PBEsol": -3.26}, "initial-state_part_in_r²SCAN_eV": -2.17, "final-state_part_in_r²SCAN_eV": -1.1}], "in_r²SCAN": {"bader_charge_without_and_with_the_hole_e": [0.13, -0.3], "species'_gain_of_bader_electrons_with_the_hole": 0.24, "correction_for_the_hole's_images_already_included_eV": 2.39}}, {"line": "C 1s", "atom": "C4", "which_is": "C in C2CoNO3, bonded to O and Co", "atoms_like_it_with_itself": 2, "bond_lengths_ang": {"O": [1.15], "Co": [1.76]}, "height_over_the_clean_face's_outermost_heavy_atom_ang": 2.7, "doubt": "Its energy was slow to settle, probably as electrons drifted into a level that the hole pulls down. So every functional's value may include some or all of that transfer, and a measured line may be split, or lie higher. ", "binding_energy_eV": {"r²SCAN": 290.92, "HSE06": 291.47, "PBEsol": 290.88}, "shifts": [{"from": "free Co(CO)3(NO)'s C bonded to O and Co", "eV": {"r²SCAN": -2.95, "HSE06": -2.81, "PBEsol": -2.97}, "initial-state_part_in_r²SCAN_eV": -1.82, "final-state_part_in_r²SCAN_eV": -1.13}], "in_r²SCAN": {"bader_charge_without_and_with_the_hole_e": [0.94, 0.41], "species'_gain_of_bader_electrons_with_the_hole": 0.19, "correction_for_the_hole's_images_already_included_eV": 2.43}}, {"line": "O 1s", "atom": "O5", "which_is": "O in C2CoNO3, bonded to C", "atoms_like_it_with_itself": 2, "bond_lengths_ang": {"C": [1.15]}, "height_over_the_clean_face's_outermost_heavy_atom_ang": 3.3, "doubt": "Its energy was slow to settle, probably as electrons drifted into a level that the hole pulls down. So every functional's value may include some or all of that transfer, and a measured line may be split, or lie higher. ", "binding_energy_eV": {"r²SCAN": 537.29, "HSE06": 537.45, "PBEsol": 537.27}, "shifts": [{"from": "free Co(CO)3(NO)'s O bonded to C", "eV": {"r²SCAN": -2.79, "HSE06": -2.68, "PBEsol": -2.82}, "initial-state_part_in_r²SCAN_eV": -1.75, "final-state_part_in_r²SCAN_eV": -1.04}], "in_r²SCAN": {"bader_charge_without_and_with_the_hole_e": [-1.18, -0.69], "species'_gain_of_bader_electrons_with_the_hole": 0.17, "correction_for_the_hole's_images_already_included_eV": 2.47}}, {"line": "N 1s", "atom": "N6", "which_is": "surface N bonded to 2 H and Si, and to Co of the species", "atoms_like_it_with_itself": 1, "bond_lengths_ang": {"H": [1.02, 1.02], "Si": [1.77], "species Co": [2.06]}, "hydrogen_bonds": ["donated to N, 2.01 Å from the H"], "height_over_the_clean_face's_outermost_heavy_atom_ang": 0.0, "binding_energy_eV": {"r²SCAN": 402.55, "HSE06": 402.57, "PBEsol": 402.56}, "shifts": [{"from": "the substrate's own line", "eV": {"r²SCAN": 2.13, "HSE06": 2.13, "PBEsol": 2.0}, "initial-state_part_in_r²SCAN_eV": 1.63, "final-state_part_in_r²SCAN_eV": 0.5}], "in_r²SCAN": {"bader_charge_without_and_with_the_hole_e": [-1.56, -1.45], "correction_for_the_hole's_images_already_included_eV": 2.14}}], "agreement_of_the_functionals": {"shifts_whose_sign_they_agree_on": 7, "shifts_whose_sign_they_disagree_on": 0, "their_mean_span": "0.13 eV, or 4% of the shifts' mean size"}, "clean_face's_top_atoms'_binding_energies_in_r²SCAN_eV": ["N bonded to 2 H and Si, 0.0 Å deep: 402.16", "N bonded to H and 2 Si, 1.5 Å deep: 400.95", "N bonded to 3 Si, 1.2 Å deep: 400.59", "N bonded to 3 Si, 2.9 Å deep: 400.64"], "structure": {"about": "In Å, with z along the outward normal. The atoms with lines are numbered, and the rest of the species and the slab's nearest atoms follow.", "cell_ang": [[13.158, 0.0, 0.0], [-6.579, 11.395, 0.0], [0.0, 0.0, 22.0]], "atoms": ["Co1 0.00 0.00 0.00", "O2 -2.44 1.23 0.53", "N3 -1.46 0.71 0.17", "C4 0.15 -1.55 0.81", "O5 0.22 -2.54 1.41", "N6 0.71 -0.55 -1.86", "C 1.33 0.95 0.61", "O 2.16 1.60 1.10", "H 0.41 -1.51 -2.04", "H 1.71 -0.62 -1.76", "Si 0.30 0.39 -3.30", "H 2.66 2.79 -0.99", "H -2.52 -0.53 -1.68", "H -0.64 2.84 -1.04", "N -1.39 0.55 -3.35", "N 0.97 1.95 -3.13", "H 1.74 -3.04 -2.71", "N 0.96 -2.93 -3.36", "N 0.73 -0.47 -4.75", "H -1.74 1.22 -2.66", "H 3.57 0.12 -2.52", "H -3.99 -0.96 -1.02", "N -3.50 -0.72 -1.87", "H -0.59 -4.55 -1.00", "N 3.35 0.62 -3.37", "N -1.07 3.23 -1.86", "Si 1.44 -2.05 -4.75", "N 3.12 3.05 -1.85", "H -1.73 3.96 -1.65"]}, "run_times": ["the ground state of a slab in VASP, in PBEsol and then r²SCAN and then HSE06, with its answer to a field (166 atoms): 1,171 s on 16 vCPUs (Intel Xeon).", "a core hole of a slab in VASP, in PBEsol and then r²SCAN and then HSE06, 6 runs (166 atoms): 858 to 1,685 s each on 16 vCPUs (AMD EPYC, Intel Xeon).", "a core hole of a slab in VASP, in r²SCAN and then HSE06 (166 atoms): 1,386 s on 16 vCPUs (AMD EPYC)."]}